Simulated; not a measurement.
{"formula": "Au3P11", "space_group": "Cm", "property": "band gap", "method": {"name": "HSE06, without phonons or spin–orbit coupling, but for the values that name the coupling", "program": "dft", "known_error": "In our tests on 150 semiconductors to which it gave 1 to 4 eV, HSE06 missed the measured gap by 0.3 eV on average, and was up to about 1 eV too narrow in ionic ones."}, "notes": ["HSE06's band edges were sought on its k-mesh, at points where the ground state's bands lie at or near their edges, and where its own levels pointed to a narrower gap. So a place that symmetry doesn't fix is usually taken from those bands, and is only rough.", "The change that spin–orbit coupling makes to the gap is from HSE06 made self-consistent with it.", "Coordinates of k are in the reciprocal axes of the conventional cell."], "caution": "The crystal's structure or ground state is in some doubt; see the notes after the results.", "structure": {"cell": {"a": 12.907, "b": 7.536, "c": 6.506, "beta": 118.89}, "sites": [["Au", "2a", 0, 0, 0], ["Au", "2a", 0.3034, 0, 0.8752], ["Au", "2a", 0.6005, 0, 0.7998], ["P", "2a", 0.0996, 0, 0.7559], ["P", "2a", 0.5121, 0, 0.0583], ["P", "2a", 0.7823, 0, 0.7498], ["P", "4b", 0.0161, 0.2347, 0.5353], ["P", "4b", 0.0747, 0.2513, 0.2644], ["P", "4b", 0.2642, 0.2688, 0.5254], ["P", "4b", 0.3336, 0.3492, 0.292]], "relaxed_in": "r²SCAN", "starting_structure": "a calculated one from the Open Quantum Materials Database"}, "values": {"band_gap_eV": 1.08, "gap_type": "indirect", "valence_top_at": "Γ", "conduction_bottom_at": "near k = (0.33, 0.35, −0.37)", "least_direct_gap_eV": 1.49, "least_direct_gap_at": "Γ", "band_gap_with_spin_orbit_eV": 1.06, "least_direct_gap_with_spin_orbit_eV": 1.46}, "ground_state": {"method": "r²SCAN", "program": "dft", "energy_above_hull_meV_per_atom": 20, "band_gap_eV": 0.68, "band_gap_with_spin_orbit_eV": 0.67, "magnetic_order": "none"}, "notes_on_the_results": {"notes": ["The remaining notes are on the crystal's structure and ground state.", "The crystal's relaxation moved far from the starting structure."]}, "run_times": {"this_property": ["HSE06 single point with band energies, 2 runs (14 atoms): 20 s (16 k-points, bands at 1 k-point) and 47 s (60 k-points, bands at 7 k-points) on 16 vCPUs (AMD EPYC).", "HSE06+SOC single point with band energies (14 atoms, 16 k-points, bands at 1 k-point): 3.3 min on 16 vCPUs (AMD EPYC).", "Together these used 70 vCPU-minutes."]}}